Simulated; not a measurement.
{"formula": "FrMn(HSO4)(SO4)·2H2O", "space_group": "P1", "property": "magnetic ground state among collinear orders", "method": {"name": "r²SCAN+U (U = 1.7 eV on Mn)", "program": "dft", "known_error": "On oxides and halides with a U in our tests, it told rightly whether a magnet has a net moment or is an antiferromagnet in 158 of 184, missed measured ordered moments by 0.3 μB on average, and gave an order to 10 of 11 that really have none."}, "notes": ["The moments are spins alone, and a site's is that within a sphere whose radius is about 0.4 of its atom's shortest bond.", "The values with spin–orbit coupling rest on a further run, with no atom moved and the spins started along c. All the others leave it out.", "Nearly all the compounds of Fr from which the hull is built are copies of like elements' compounds, so a missing competing phase is likelier than usual.", "In our tests on oxides of divalent Mn or Ni, the gap in r²SCAN with a U was mostly too narrow, by up to 1.8 eV."], "caution": "Some of these results are doubtful; see the notes after them.", "values": {"magnetic_order": "ferromagnetic", "kind_of_order_is_decided_in_this_method": false, "net_moment_μB_per_formula_unit": 5.0, "magnetisation_T": 0.24, "site_moments_μB": {"Mn": 4.28}, "with_spin_orbit": {"sizes_of_spin_moments_μB": {"Mn": 4.28}, "net_spin_moment_μB_per_formula_unit": 5.0}, "without_it_on_the_same_k_points": {"sizes_of_spin_moments_μB": {"Mn": 4.28}, "net_spin_moment_μB_per_formula_unit": 5.0}, "list_of_orders": [{"order": "spins opposed in all of the Mn–Mn pairs at 4.97 Å, none at 5.92 Å and none at 8.49 Å", "energy_meV_per_magnetic_atom": -0.2}, {"order": "spins opposed in all of the Mn–Mn pairs at 4.97 Å, none at 5.92 Å and all at 8.49 Å", "energy_meV_per_magnetic_atom": -0.2}, {"order": "spins opposed in all of the Mn–Mn pairs at 4.97 Å, all at 5.92 Å and all at 8.49 Å", "energy_meV_per_magnetic_atom": -0.2}, {"order": "spins opposed in all of the Mn–Mn pairs at 4.97 Å, all at 5.92 Å and none at 8.49 Å", "energy_meV_per_magnetic_atom": -0.2}, {"order": "parallel spins", "energy_meV_per_magnetic_atom": 0}]}, "structure": {"cell": {"a": 4.966, "b": 5.921, "c": 8.489, "alpha": 102.37, "beta": 91.79, "gamma": 92.97}, "sites": [["Fr", "1a", 0.0016, 0.0223, 0.0102], ["Mn", "1a", -0.0233, 0.9666, 0.5168], ["H", "1a", -0.0623, 0.5837, 0.6559], ["H", "1a", 0.2522, 0.6217, 0.6421], ["H", "1a", 0.4991, 0.5431, 0.0204], ["H", "1a", 0.7284, 0.3254, 0.4268], ["H", "1a", 1.0181, 0.3453, 0.3661], ["S", "1a", 0.4453, 0.686, 0.2773], ["S", "1a", 0.5001, 0.2658, 0.7336], ["O", "1a", 0.0827, 0.6984, 0.6478], ["O", "1a", 0.2941, 0.8875, 0.3447], ["O", "1a", 0.3102, 0.4639, 0.2809], ["O", "1a", 0.2054, 0.2176, 0.6994], ["O", "1a", 0.4658, 0.701, 0.0957], ["O", "1a", 0.5513, 0.3236, 0.9122], ["O", "1a", 0.7219, 0.7067, 0.3463], ["O", "1a", 0.5905, 0.4624, 0.6626], ["O", "1a", 0.6424, 0.0549, 0.6682], ["O", "1a", 0.8759, 0.2339, 0.3831]], "relaxed_in": "r²SCAN+U (U = 1.7 eV on Mn)", "starting_structure": "a guess, made by putting other elements into another crystal's structure, with its cell estimated from like compounds, by learned potentials and a fit to DFT's volumes"}, "ground_state": {"method": "r²SCAN+U", "program": "dft", "energy_above_hull_meV_per_atom": 4}, "notes_on_the_results": {"notes": ["By their coarse meshes of k-points, the list's energies can be several meV off.", "The lowest orders that were compared lie within 1 meV per magnetic atom of each other, so in this method the crystal would order only below about 10 K, if at all, unless other pairs of spins couple more strongly.", "The crystal's relaxation moved far from the starting structure.", "The magnetic order is undecided, since the lowest states are too close to rank with confidence. One of them has opposed spins and no net moment, and the values are for another.", "No state is clearly lower than this one, of those found from eight collinear starts. The list's distances and energies, per Mn, are from rougher runs with fewer k-points, on the structure relaxed from parallel spins. With the full k-points, and relaxed only where that promised a gain, the best other state lies 0.2 meV per Mn lower. That is so slight that parallel spins are shown by convention. The gap depends on the order: in r²SCAN+U and on the same k-points, another state, with opposed spins and no net moment, has a gap that is 0.20 eV wider. The list leaves out further states, from 0.0 up."]}}